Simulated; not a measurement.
{"formula": "CaInSn", "space_group": "P2_1/c", "property": "Bader charges", "method": {"name": "r²SCAN, with Bader's analysis of the density", "program": "our DFT code", "known_error": "In our tests on over 100 crystals, our DFT code's and VASP's mean charges of an element differed by 0.01 e in the median, and by about 0.3 e at most, in perchlorates, where our DFT code's match a calculation with all the electrons."}, "notes": ["A Bader charge is not an oxidation state: in a salt it's usually smaller, and in an alloy it also counts how the atoms share the space.", "Our own script averages the atoms' charges, and gives any maximum of the density on a bond between two like atoms of a non-metal or metalloid to those atoms.", "Electrons between the atoms, as in an electride, count as an atom's unless the density has a maximum there.", "The values leave out spin–orbit coupling."], "caution": "The crystal's structure or ground state is in some doubt; see the notes after the results.", "values": {"mean_charges_e": {"Ca": 1.37, "In": -0.35, "Sn": -1.02}, "mean_basin_volumes_Å3": {"Ca": 16.2, "In": 31.1, "Sn": 40.1}}, "structure": {"cell": {"a": 6.265, "b": 7.865, "c": 7.902, "beta": 116.23}, "sites": [["Ca", "4e", 0.2379, 0.2033, 0.3812], ["In", "4e", 0.2277, 0.5874, 0.5451], ["Sn", "4e", 0.3095, 0.5736, 0.2037]], "relaxed_in": "r²SCAN", "starting_structure": "a calculated one from the Alexandria database"}, "ground_state": {"method": "r²SCAN", "program": "our DFT code", "energy_above_hull_meV_per_atom": 76, "magnetic_order": "none"}, "notes_on_the_results": {"notes": ["The remaining notes are on the crystal's structure and ground state.", "The crystal's relaxation moved far from the starting structure.", "Another structure of this formula, one built by analogy with a form of CaGaSn, in space group P6_3/mmc, lies 59 meV per atom below the crystal."]}, "run_times": {"this_property": ["Our DFT code, r²SCAN single point with Bader charges (12 atoms, 280 k-points): 9 s on 16 vCPUs (AMD EPYC)."]}}